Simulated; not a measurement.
{"formula": "Mg2P2Se6", "space_group": "R-3", "property": "point defect", "of": {"defect": "I on Se's site"}, "method": {"name": "HSE06 supercell at one k-point, with the atoms held where r²SCAN+rVV10 left them after a search in PBEsol, and corrected for its size", "program": "VASP 6.6.1, with our DFT code for the band gap and the permittivities, and pydefect 0.10.1 for the correction", "known_error": "Twenty donors' levels were 0.13 eV from measured ones on average, but the eight deeper than 0.1 eV were 0.3 off and the worst 1.2."}, "notes": ["Charges from +1 to −1 were calculated, in a supercell of 50 atoms whose images lie 10.0 Å apart. There, at one mean-value k-point, away from Γ, VASP relaxed eight defect structures with PBEsol, and then, with r²SCAN+rVV10, the best at each charge that the defect held. A relaxation stops, often at its first step in the second functional, once it is predicted to gain under 4 meV more in the first or 8 meV in the second, and that gain is counted. One that runs out of steps may have up to 50 meV left. The size correction (after Kumagai and Oba) uses a static permittivity of 5.0 to 10.5 by axis.", "Only the nearest neighbours are listed, so longer bonds may be left out.", "The remaining notes are on the crystal's structure and ground state.", "The gap in r²SCAN+rVV10 is typically 20 to 30% too narrow, by our tests."], "caution": "Some of these results are doubtful; see the notes after them.", "structure": {"cell": {"a": 6.394, "c": 20.234}, "sites": [["Mg", "6c", 0, 0, 0.1678], ["P", "6c", 0, 0, 0.4451], ["Se", "18f", 0.0016, 0.3384, 0.2514]], "relaxed_in": "r²SCAN+rVV10", "starting_structure": "a measured one from the Crystallography Open Database"}, "values": {"host_band_gap_eV": 3.01, "stable_charges": [1, 0, -1], "transition_levels": [{"charges": "+1/0", "above_valence_band_eV": 1.61, "below_conduction_band_eV": 1.39}, {"charges": "0/-1", "above_valence_band_eV": 1.92, "below_conduction_band_eV": 1.09}]}, "ground_state": {"method": "r²SCAN+rVV10", "program": "our DFT code", "energy_above_hull_meV_per_atom": 0, "magnetic_order": "none"}, "notes_on_the_results": {"notes": ["VASP then ran HSE06 on three of the defect's structures and on the perfect cell, with the atoms held. Those are the states that were stable in r²SCAN or might become so, and the hybrid hasn't tested any other charge. The valence-band top is the perfect cell's highest level, moved by r²SCAN's step from its k-point to the true top, and the gap of 3.0 eV is HSE06's by our DFT code.", "As the Fermi level rises through the gap, the defect's charge goes from +1 to 0, then −1. (+1/0) lies 1.61 eV above the valence-band top and 1.39 eV below the conduction-band bottom. (0/−1) lies 1.92 eV above the valence-band top and 1.09 eV below the conduction-band bottom.", "Counting from the valence-band top, the study from r²SCAN+rVV10's energies, in the same gap, has (+1/0) at 1.55 eV; (0/−1) at 1.98 eV.", "At a charge of +1, it has 1 P at 2.52 Å and 2 Mg at 3.02 Å, where Se had 1 P at 2.19 Å and 2 Mg at 2.74 Å. At a charge of 0, with one unpaired electron and 68% of the atoms' spin on one I and one P, it has 1 P at 2.83 Å and 2 Mg at 2.86 Å, where Se had 1 P at 2.19 Å and 2 Mg at 2.74 Å, and lies 0.4 Å off the site. At a charge of −1, it has 2 Mg at 2.76 Å and 1 P at 3.04 Å, where Se had 1 P at 2.19 Å and 2 Mg at 2.74 Å, and lies 0.7 Å off the site.", "HSE06 often makes so wide a gap too narrow, by a few tenths of an eV or, in the widest, by over 2 eV, so levels may lie further from one edge or both than is given, and one just inside the true gap may be missed."]}, "run_times": {"this_property": ["Our DFT code, r²SCAN single point, 2 runs (10 atoms): 6 s (50 k-points) and 24 s (196 k-points) on 4 vCPUs (Intel Xeon).", "Our DFT code, r²SCAN single point with band energies, 4 runs (10 atoms): from 7 s (50 k-points, bands at 45 k-points) to 22 s (50 k-points, bands at 65 k-points) on 4 vCPUs, summing to 48 s.", "Our DFT code, HSE06 single point with band energies (10 atoms, 50 k-points, bands at 4 k-points): 74 s on 16 vCPUs (AMD EPYC).", "Our DFT code, r²SCAN DFPT Γ-point phonons, permittivity and Born charges with their ground state (10 atoms, 81 k-points, further k-points of its own for the field's response): 52 s on 16 vCPUs (AMD EPYC).", "pydefect, finite-size charge corrections, 9 runs: 2 s each on 4 vCPUs (Intel Xeon), summing to 18 s.", "Its runs, timed or not, include those on the perfect crystal, and the semilocal search for the defect's structures."]}}